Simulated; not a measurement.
{"material": "amorphous Si₇₂Al₂₈ oxide", "family": "silicate glasses and oxynitrides", "design": {"base": "Si", "second": "Al", "second_percent": 28, "third": null, "third_percent": 0, "fourth": null, "fourth_percent": 0, "nitrogen": 0}, "nominal_atomic_percent": {"Al": 9.79, "O": 65.03, "Si": 25.17}, "method": "One cell of this glass, which learned potentials quenched from the melt and DFT then relaxed. One cell's values scatter about the glass's. Springs kept the hot anions from pairing. So fast a quench leaves more disorder than a real glass has, and the composition may really crystallise or unmix. VASP then calculated the cells in r²SCAN+rVV10 at one k-point, without spin. A cell counts as relaxed if no force is over 0.15 eV/Å. A learned potential proposes how the ions follow a strain or a field, and directions in which it slides are pinned. That can leave one cell's modulus a fifth too high. The moduli are Voigt's averages, an upper bound. Neighbours are counted within 1.32 times the cation's usual distance to its three nearest anions, and their means are over the cations. The mean bond length averages each kind of bond's median. The formation energy is from the elements' crystals and molecules, whose runs had their own cutoff and k-meshes, with no correction. The electrons' responses are plain r²SCAN's. The spectrum is of independent electrons on a finer mesh, with the empty bands raised by HSE06's shift. Tauc's line is fitted where α is 30,000 to 200,000 per cm, and no gap is given where it ends well below the cells' lowest transitions. The index is at 633 nm, from ε∞ in a finite field, with that spectrum's dispersion.", "check_against_measurements": {"summary": "Against measurements on dense films and bulk glasses of oxides and oxynitrides, this method's mean error, and its root-mean-square error in a change, were: density 1% low and 5% (45 cases); Young's modulus 18% low and 21% (29 cases); index 1% high and 3% (34 cases); dielectric constant κ 3% low and 37% (76 cases); Tauc gap 13% low and 23% (31 cases, and 1 with no value). Over amorphous materials of all sorts, they were 1% high and 2% for 50 bond lengths, and 1% high and 13% for 53 coordination numbers. No formation energy or thermal conductivity was compared.", "properties": {"density": {"bar": "met", "least_change_taken_as_resolved": "12%"}, "Young's modulus": {"bar": "missed, with an error in a change of 21% (23% among films), against a bar of 11% and 64% for predicting no change", "least_change_taken_as_resolved": "26%"}, "refractive index": {"bar": "missed, with an error in a change of 4.1% among films, against a bar of 3.5% and 19% for predicting no change", "least_change_taken_as_resolved": "7%"}, "dielectric constant κ": {"bar": "missed, with an error in a change of 37% (45% among films), against a bar of 15% and 90% for predicting no change", "least_change_taken_as_resolved": "57%"}, "Tauc gap": {"bar": "missed, with an error in a change of 23%, against a bar of 9% and 39% for predicting no change", "least_change_taken_as_resolved": "26%"}, "mean bond length": {"bar": "missed, with an error in a change of 2.7% among films, against a bar of 2% and 22% for predicting no change", "least_change_taken_as_resolved": "4%"}, "mean coordination number": {"bar": "missed, with an error in a change of 13% (15% among films), against a bar of 10% and 69% for predicting no change", "least_change_taken_as_resolved": "17%"}}}, "atoms_in_the_cell": {"Al": 10, "O": 65, "Si": 25}, "density_g_per_cm3": 2.419, "youngs_modulus_gpa": 84.344, "mean_coordination": 4.114, "mean_bond_length_angstrom": 1.667, "formation_energy_ev_per_atom": -3.002, "static_dielectric_constant": 4.757, "refractive_index": 1.513, "tauc_gap_ev": 6.784, "bulk_modulus_gpa": 49.41, "shear_modulus_gpa": 34.695, "electronic_dielectric_constant": 2.264, "hse06_gap_between_levels_at_gamma_ev": 5.883, "failures": [], "structure_from_the_learned_potential": {"cubic_cell_side_angstrom": 11.158, "positions_angstrom": {"Al": [[2.797, 6.157, 10.368], [1.595, 7.404, 1.49], [10.935, 4.99, 9.476], [7.128, 0.515, 7.968], [5.342, 0.128, 5.078], [2.51, 11.053, 5.282], [5.693, 8.737, 3.244], [9.624, 2.868, 10.822], [3.89, 4.124, 5.548], [8.934, 1.243, 4.215]], "O": [[5.494, 0.392, 8.535], [9.729, 6.509, 6.16], [5.131, 2.779, 10.921], [7.942, 2.546, 10.916], [10.655, 4.298, 4.842], [8.175, 8.589, 5.681], [3.009, 7.227, 9.022], [2.98, 1.406, 10.683], [3.769, 0.379, 4.05], [0.191, 4.828, 7.408], [4.567, 8.09, 4.37], [8.847, 7.851, 0.484], [10.433, 1.726, 0.666], [6.339, 6.993, 0.376], [5.663, 6.862, 9.011], [4.419, 6.907, 6.748], [10.799, 8.382, 4.848], [6.925, 4.412, 3.98], [1.274, 7.435, 3.123], [7.167, 8.139, 2.598], [10.187, 8.857, 7.343], [10.605, 1.872, 3.474], [3.298, 2.957, 4.349], [10.462, 6.613, 9.872], [6.766, 4.754, 10.253], [2.478, 3.537, 0.666], [10.915, 10.705, 1.883], [1.171, 10.713, 10.678], [8.44, 10.618, 8.34], [10.202, 2.045, 6.885], [1.622, 4.846, 9.341], [4.809, 9.391, 1.923], [9.026, 10.89, 5.004], [8.161, 5.878, 1.976], [3.746, 10.055, 10.779], [2.855, 4.182, 6.949], [0.277, 8.382, 0.586], [4.673, 9.093, 8.098], [4.054, 10.924, 6.323], [2.191, 7.489, 5.537], [8.864, 4.257, 6.853], [7.755, 2.122, 8.052], [5.517, 3.55, 6.003], [1.753, 9.79, 4.463], [1.213, 2.475, 8.193], [3.823, 5.573, 4.631], [6.755, 11.074, 6.285], [2.857, 11.004, 8.569], [6.644, 3.766, 1.583], [9.139, 3.726, 2.691], [10.096, 9.308, 9.853], [6.407, 10.092, 4.218], [4.051, 1.934, 1.943], [11.066, 0.044, 8.236], [7.971, 2.349, 5.102], [5.699, 1.801, 4.147], [0.622, 4.068, 2.471], [8.609, 0.793, 2.535], [2.16, 9.656, 1.676], [1.51, 5.858, 0.613], [3.112, 7.658, 0.606], [9.806, 3.496, 9.129], [1.353, 0.873, 6.1], [4.298, 5.416, 10.749], [10.92, 4.15, 11.148]], "Si": [[4.109, 1.894, 3.528], [7.692, 10.082, 5.306], [7.595, 7.268, 1.354], [10.089, 0.94, 1.99], [0.783, 9.982, 0.894], [9.073, 2.901, 7.713], [7.69, 4.478, 2.565], [6.575, 3.117, 4.907], [10.125, 7.946, 10.69], [5.74, 6.016, 10.377], [2.674, 11.098, 10.161], [10.576, 3.564, 3.407], [3.707, 2.477, 0.459], [3.603, 9.185, 0.964], [1.633, 4.024, 7.893], [6.614, 3.408, 11.15], [1.231, 8.288, 4.492], [0.438, 1.293, 7.33], [9.725, 8.117, 5.993], [9.918, 10.047, 8.412], [10.161, 4.987, 6.239], [1.1, 4.301, 0.949], [4.385, 7.507, 8.23], [4.328, 10.638, 7.948], [3.76, 7.029, 5.27]]}}, "structure_relaxed_by_dft": {"cubic_cell_side_angstrom": 11.136, "positions_angstrom": {"Al": [[2.787, 6.143, 10.343], [1.604, 7.398, 1.482], [10.912, 4.981, 9.447], [7.1, 0.516, 7.96], [5.328, 0.135, 5.06], [2.504, 11.042, 5.267], [5.69, 8.732, 3.243], [9.617, 2.857, 10.802], [3.875, 4.111, 5.522], [8.924, 1.245, 4.224]], "O": [[5.468, 0.387, 8.529], [9.716, 6.507, 6.16], [5.129, 2.768, 10.881], [7.937, 2.526, 10.898], [10.649, 4.288, 4.851], [8.152, 8.573, 5.68], [3.01, 7.206, 8.993], [2.968, 1.415, 10.632], [3.758, 0.371, 4.025], [0.183, 4.82, 7.419], [4.564, 8.084, 4.369], [8.819, 7.851, 0.489], [10.423, 1.719, 0.673], [6.314, 6.979, 0.399], [5.667, 6.874, 9.007], [4.432, 6.858, 6.729], [10.779, 8.359, 4.826], [6.9, 4.414, 3.982], [1.289, 7.4, 3.118], [7.164, 8.113, 2.622], [10.182, 8.861, 7.323], [10.594, 1.864, 3.479], [3.28, 2.944, 4.329], [10.426, 6.598, 9.854], [6.77, 4.75, 10.24], [2.472, 3.531, 0.665], [10.897, 10.672, 1.898], [1.163, 10.697, 10.668], [8.418, 10.605, 8.321], [10.172, 2.048, 6.867], [1.629, 4.839, 9.331], [4.818, 9.366, 1.908], [9.017, 10.874, 5.023], [8.154, 5.858, 1.965], [3.739, 10.047, 10.75], [2.842, 4.186, 6.917], [0.274, 8.357, 0.586], [4.655, 9.073, 8.04], [4.04, 10.925, 6.301], [2.193, 7.454, 5.534], [8.836, 4.258, 6.842], [7.715, 2.126, 8.034], [5.489, 3.533, 5.999], [1.767, 9.759, 4.462], [1.215, 2.472, 8.181], [3.834, 5.554, 4.593], [6.728, 11.061, 6.278], [2.828, 10.966, 8.536], [6.625, 3.75, 1.584], [9.118, 3.71, 2.711], [10.072, 9.301, 9.841], [6.401, 10.085, 4.207], [4.041, 1.912, 1.917], [11.046, 0.062, 8.241], [7.948, 2.343, 5.103], [5.683, 1.804, 4.131], [0.618, 4.07, 2.468], [8.59, 0.787, 2.55], [2.162, 9.61, 1.668], [1.505, 5.857, 0.605], [3.119, 7.636, 0.582], [9.782, 3.484, 9.113], [1.34, 0.879, 6.077], [4.29, 5.396, 10.718], [10.9, 4.143, 11.121]], "Si": [[4.096, 1.886, 3.502], [7.675, 10.07, 5.307], [7.582, 7.253, 1.364], [10.07, 0.931, 1.996], [0.778, 9.955, 0.898], [9.04, 2.899, 7.7], [7.672, 4.465, 2.567], [6.556, 3.114, 4.904], [10.096, 7.934, 10.67], [5.734, 6.006, 10.365], [2.656, 11.08, 10.129], [10.562, 3.557, 3.414], [3.702, 2.475, 0.437], [3.613, 9.159, 0.947], [1.638, 4.02, 7.882], [6.611, 3.393, 11.126], [1.235, 8.257, 4.485], [0.432, 1.299, 7.316], [9.708, 8.111, 5.983], [9.9, 10.038, 8.399], [10.14, 4.986, 6.237], [1.1, 4.302, 0.946], [4.386, 7.486, 8.202], [4.306, 10.619, 7.92], [3.763, 7.003, 5.255]]}}, "run_times": ["melt and quench on the learned potential PET-MAD-S 1.6, 6 runs (100 to 103 atoms): 3,475 to 5,399 s each on 4 vCPUs (Intel Xeon).", "r²SCAN+rVV10 relaxation in VASP, 6 runs (100 to 103 atoms): 189 to 443 s each on 16 vCPUs (AMD EPYC, Intel Xeon).", "r²SCAN response to a field in VASP, 4 runs (100 to 103 atoms): 688 to 1,279 s each on 16 vCPUs (AMD EPYC, Intel Xeon).", "r²SCAN response to a field in VASP (again, by damped steps, as the Born charges had missed their sum rule), 2 runs (100 to 103 atoms): 985 to 1,087 s each on 16 vCPUs (Intel Xeon).", "r²SCAN+rVV10 force constants in VASP, 4 runs (100 to 103 atoms): 359 to 491 s each on 16 vCPUs (Intel Xeon).", "r²SCAN+rVV10 elastic constants in VASP, 6 runs (100 to 103 atoms): 582 to 829 s each on 16 vCPUs (AMD EPYC, Intel Xeon).", "HSE06 levels in VASP, 4 runs (100 to 103 atoms): 112 to 177 s each on 16 vCPUs (AMD EPYC, Intel Xeon).", "r²SCAN optical spectrum in VASP, 4 runs (100 to 103 atoms): 331 to 658 s each on 16 vCPUs (AMD EPYC, Intel Xeon)."]}